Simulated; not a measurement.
{"formula": "RbNiThS3", "space_group": "Cmcm", "property": "band gap", "method": {"name": "HSE06, without phonons or spin–orbit coupling, but for the values that name the coupling", "program": "dft", "known_error": "In our tests on 44 magnetic insulators of 3d metals, HSE06 missed the measured gap, mostly an edge of absorption, by 0.7 eV on average, and was usually too wide."}, "notes": ["Whether the gap is direct is judged in the zone of the magnetic cell, which is twice as large as the crystal's primitive cell and folds its bands.", "HSE06 can open a false gap in a magnetic chalcogenide, pnictide or intermetallic compound of V, Cr, Fe, Co or Ni that is really a metal, or make a real gap far too wide: in one of our tests three times the measured one.", "That is with the moments along c, and is only an estimate, since a magnet's band edges may be other states in the two methods.", "The remaining notes are on the crystal's structure and ground state.", "r²SCAN's large moments can open a gap in a chalcogenide or pnictide of Fe, Co or Ni that is really a metal, as FeSe is, though a real gap may also be over twice as wide.", "r²SCAN+rVV10 can choose the wrong magnetic order, or give one to a crystal that really has none."], "values": {"band_gap_eV": 2.29, "gap_type": "indirect, but nearly direct", "least_direct_gap_eV": 2.3, "band_gap_with_spin_orbit_eV": 2.26, "sizes_of_the_largest_moments_within_atomic_spheres_μB": {"Ni": 0.92}}, "structure": {"cell": {"a": 4.088, "b": 13.955, "c": 10.697}, "sites": [["Rb", "4c", 0, 0.2606, 0.25], ["Ni", "4c", 0, 0.5356, 0.25], ["Th", "4a", 0, 0, 0], ["S", "4c", 0, 0.9509, 0.25], ["S", "8f", 0, 0.3751, 0.5684]], "relaxed_in": "r²SCAN+rVV10", "starting_structure": "a calculated one from the Open Quantum Materials Database"}, "ground_state": {"method": "r²SCAN+rVV10", "program": "dft", "energy_above_hull_meV_per_atom": 30, "band_gap_eV": 0.76, "band_gap_with_spin_orbit_eV": 0.73, "magnetic_order": "antiferromagnetic"}, "notes_on_the_results": {"notes": ["The gap with spin–orbit coupling is HSE06's, less the 0.03 eV that the coupling takes from the gap in r²SCAN+rVV10 on this structure."]}, "run_times": {"this_property": ["HSE06 single point with band energies (24 atoms, 12 k-points, bands at 8 k-points, spin-polarised): 93 s on 32 vCPUs (Intel Xeon)."]}}